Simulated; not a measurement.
{"formula": "Mn2Ti3O8", "space_group": "C2/m", "property": "band gap", "method": {"name": "HSE06, without phonons or spin–orbit coupling", "program": "dft", "known_error": "In our tests on 44 magnetic insulators of 3d metals, HSE06 missed the measured gap, mostly an edge of absorption, by 0.7 eV on average, and was usually too wide."}, "notes": ["Whether the gap is direct is judged in the zone of the magnetic cell, which is twice as large as the crystal's primitive cell and folds its bands.", "Excitations within a partly filled d shell can absorb light far below this gap.", "The remaining notes are on the crystal's structure and ground state.", "r²SCAN+U can choose the wrong magnetic order, or give one to a crystal that really has none."], "structure": {"cell": {"a": 10.562, "b": 5.985, "c": 5.001, "beta": 111.04}, "sites": [["Mn", "4i", 0.2795, 0, 0.845], ["Ti", "2a", 0, 0, 0], ["Ti", "4h", 0, 0.2661, 0.5], ["O", "4i", 0.1042, 0, 0.413], ["O", "4i", 0.3953, 0, 0.5705], ["O", "8j", 0.1116, 0.2245, 0.9016]], "relaxed_in": "r²SCAN+U (U = 1.7 eV on Mn and 1.4 eV on Ti)", "starting_structure": "a calculated one from the Alexandria database"}, "values": {"band_gap_eV": 2.95, "gap_type": "indirect, but nearly direct", "least_direct_gap_eV": 2.97, "sizes_of_the_largest_moments_within_atomic_spheres_μB": {"Mn": 4.23}}, "ground_state": {"method": "r²SCAN+U", "program": "dft", "energy_above_hull_meV_per_atom": 35, "band_gap_eV": 2.06, "magnetic_order": "antiferromagnetic"}, "run_times": {"this_property": ["HSE06 single point with band energies (26 atoms, 24 k-points, bands at 3 k-points, spin-polarised): 63 s on 16 vCPUs (AMD EPYC)."]}}